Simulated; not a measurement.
{"formula": "PtTe2", "space_group": "P-3m1", "property": "vacancy", "of": {"defect": "Pt vacancy", "charge": 0}, "method": {"name": "r²SCAN+rVV10 supercell, relaxed in a fixed cell", "program": "dft", "known_error": "In 25 pure metals the vacancy's energy was 0.3 eV from the measured one on average and up to 1.1 eV off; no alloy or metallic compound was checked, and of magnetic compounds only two oxides, whose O vacancies were 0.3 and 0.9 eV too high."}, "notes": ["It is in a supercell of 54 atoms that repeats every 12.1 Å.", "In the compound the chemical potential of Pt is at most its element's, and wherever it is lower, the vacancy costs less by as much.", "The values leave out spin–orbit coupling."], "structure": {"cell": {"a": 4.041, "c": 5.301}, "sites": [["Pt", "1a", 0, 0, 0], ["Te", "2d", "1/3", "2/3", 0.2569]], "relaxed_in": "r²SCAN+rVV10", "starting_structure": "a measured one from the Crystallography Open Database"}, "values": {"formation_energy_with_its_atom_put_in_its_element_eV": 2.05, "the_same_with_no_atom_moved_eV": 2.08, "element_as": "fcc Pt (space group Fm-3m)", "change_of_net_moment_muB": 0.0}, "ground_state": {"method": "r²SCAN+rVV10", "program": "dft", "energy_above_hull_meV_per_atom": 0, "magnetic_order": "none"}, "notes_on_the_results": {"notes": ["Relaxing moves the nearest atoms: 6 Te by 0.01 Å outwards on average.", "A learned potential (PET-OMat) gave DFT its first guess, and found no other low minimum by pushing the atoms around this vacancy."]}, "run_times": {"this_property": ["The learned potential PET-OMat, relaxations of a supercell with a vacancy (53 atoms, 1 defect position): 22 s on 16 vCPUs (AMD EPYC).", "r²SCAN+rVV10 relaxation in a fixed cell, 2 runs (16 k-points): 24 s (54 atoms, 4 steps) and 31 s (53 atoms, 5 steps) on 16 vCPUs (AMD EPYC).", "r²SCAN+rVV10 single point, 4 runs (53 atoms): from 15 s (16 k-points) to 57 s (5×5×5 k-mesh) on 16 vCPUs (AMD EPYC), summing to 2.3 min.", "r²SCAN+rVV10 single point, 2 runs (3 atoms): 5 s (288 k-points) and 11 s (2,250 k-points) on 4 vCPUs (AMD EPYC).", "Together these used 59 vCPU-minutes.", "Its runs, timed or not, include those on the perfect crystal, but not any shared ones behind its element's energy."]}}